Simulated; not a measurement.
{"formula": "Zn3TeS2", "space_group": "Cc", "property": "point defect", "of": {"defect": "Al on Zn's site", "site": ["Zn", "4a", 0, 0.0813, 0]}, "method": {"name": "HSE06 supercell at one k-point, with the atoms held where r²SCAN left them after a search in PBEsol, and corrected for its size", "program": "VASP 6.6.1, with our DFT code for the band gap and the permittivities, and pydefect 0.10.1 for the correction"}, "notes": ["Only the nearest neighbours are listed, so longer bonds may be left out.", "The remaining notes are on the crystal's structure and ground state.", "The gap in r²SCAN is typically 20 to 30% too narrow, by our tests."], "caution": "Some of these results are doubtful; see the notes after them.", "structure": {"cell": {"a": 6.892, "b": 11.947, "c": 6.883, "beta": 109.35}, "sites": [["Zn", "4a", 0, 0.0813, 0], ["Zn", "4a", 0.0364, 0.2355, 0.5024], ["Zn", "4a", 0.0448, 0.3992, 0.0326], ["Te", "4a", 0.4021, 0.0859, 0.1348], ["S", "4a", 0.4005, 0.2568, 0.6369], ["S", "4a", 0.4021, 0.4171, 0.1359]], "relaxed_in": "r²SCAN", "starting_structure": "a calculated one from the Alexandria database"}, "values": {"host_band_gap_eV": 2.58, "stable_charges": [1, 0], "transition_levels": [{"charges": "+1/0", "above_valence_band_eV": 2.55, "below_conduction_band_eV": 0.03, "kind": "shallow donor"}]}, "ground_state": {"method": "r²SCAN", "program": "our DFT code", "energy_above_hull_meV_per_atom": 42, "magnetic_order": "none"}, "notes_on_the_results": {"notes": ["Charges from +1 to −1 were calculated, in a supercell of 48 atoms whose images lie 10.5 Å apart. There, at one mean-value k-point, away from Γ, VASP relaxed eleven defect structures with PBEsol, and then, with r²SCAN, the best at each charge that the defect held. A relaxation stops, often at its first step in the second functional, once it is predicted to gain under 4 meV more in the first or 8 meV in the second, and that gain is counted. One that runs out of steps may have up to 50 meV left. The size correction (after Kumagai and Oba) uses a static permittivity of 9.6 to 9.7 by axis. Of three sites it is on the one that is lowest at a charge of +1, by 0.01 and 0.02 eV in PBEsol. Its other charges were started only there, and on another site its levels may differ.", "VASP then ran HSE06 on three of the defect's structures and on the perfect cell, with the atoms held. Those are the states that were stable in r²SCAN or might become so, and the hybrid hasn't tested any other charge. The valence-band top is the perfect cell's highest level, moved by r²SCAN's step from its k-point to the true top, and the gap of 2.6 eV is HSE06's by our DFT code. These values leave out spin–orbit coupling, which narrows the ground state's gap by 0.10 eV.", "As the Fermi level rises through the gap, the defect's charge goes from +1 to 0. (+1/0) is shallow: no deeper state of its electron was found, and a hydrogen-like model with a calculated band mass of 0.17 free-electron masses binds it by roughly 0.026 eV. No negative state was found to be stable in the gap (though the crossing (+1/−1) lies only 0.06 eV inside the conduction band).", "Counting from the valence-band top, the study from r²SCAN's energies, in the same gap, has (+1/−1) at 2.55 eV.", "At a charge of +1, it has 3 S at 2.30 Å and 1 Te at 2.58 Å, where Zn had 3 S at 2.36 Å and 1 Te at 2.61 Å.", "A shallow level's depth isn't the hybrid's own, since the model takes its mass and permittivity from the study in r²SCAN. HSE06 often makes so wide a gap too narrow, by a few tenths of an eV or, in the widest, by over 2 eV, so levels may lie further from one edge or both than is given, and one just inside the true gap may be missed."], "on_the_method": {"known_error": "Twenty donors' levels were 0.13 eV from measured ones on average, but the eight deeper than 0.1 eV were 0.3 off and the worst 1.2."}}, "run_times": {"this_property": ["Our DFT code, r²SCAN single point (12 atoms, 36 k-points): 11 s on 4 vCPUs (Intel Xeon 6975P-C).", "Our DFT code, HSE06 single point (12 atoms, 36 k-points): 83 s on 16 vCPUs (Intel Xeon).", "Our DFT code, r²SCAN single point with band energies (12 atoms, 80 k-points, bands at 4 k-points): 13 s on 4 vCPUs (Intel Xeon 6975P-C).", "Our DFT code, r²SCAN DFPT Γ-point phonons, permittivity and Born charges with their ground state (12 atoms, 4×4×4 k-mesh, further k-points of its own for the field's response): 1.8 min on 16 vCPUs (AMD EPYC).", "pydefect, finite-size charge corrections, 15 runs: 2 to 3 s each on 4 vCPUs, summing to 34 s.", "Its runs, timed or not, include those on the perfect crystal, and the semilocal search for the defect's structures."]}}